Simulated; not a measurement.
{"formula": "Ag2PO3F", "space_group": "C2/c", "property": "Seebeck coefficient against doping and temperature", "of": {"carriers": "holes"}, "method": {"name": "Boltzmann equation at a constant relaxation time, on r²SCAN's bands with spin–orbit coupling", "program": "The DFT code and BoltzTraP2 26.3.1", "known_error": "In our only tests with gaps over 1 eV in r²SCAN, on three oxides and TiCoSb, whose gaps reach 2.2 eV, it fell short of all 14 measured coefficients, typically by a third. Our checks add no k-points between the lines that a note describes, so a value can occasionally be off by several times what they show, above all where many bands cross near an edge, as in a supercell."}, "notes": ["Each mass is that of one parabolic band with as many holes and the same conductivity or Seebeck coefficient.", "The values without an axis are for grains of all orientations side by side. In so low a symmetry the axes are the conductivity's principal ones, which are found anew at each doping and temperature.", "While one sign of carrier conducts, the coefficient depends on how the relaxation time changes with energy, and not on its length. The second set of values has scattering in proportion to the density of states, which in doped crystals missed measurements by more, nearly always falling short, and sometimes had the wrong sign.", "Doping only moves the Fermi level in the static crystal's bands, which is crude at 10²¹ per cm³. Phonon drag and polarons are left out, and whether the crystal can be so doped or so heated isn't calculated.", "The remaining notes are on the crystal's structure and ground state.", "r²SCAN puts Cu's and Ag's filled d levels too high, so such a compound's gap is typically 0.8 to 1.5 eV too narrow, and can close."], "caution": "Some of these results are doubtful; see the notes after them.", "structure": {"cell": {"a": 9.35, "b": 5.446, "c": 14.825, "beta": 84.83}, "sites": [["Ag", "4a", 0, 0, 0], ["Ag", "4e", 0, 0.0336, 0.25], ["Ag", "8f", 0.1255, 0.4466, 0.6768], ["P", "8f", 0.1947, 0.4506, 0.883], ["O", "8f", 0.0802, 0.2547, 0.8751], ["O", "8f", 0.1539, 0.1491, 0.1146], ["O", "8f", 0.1839, 0.3364, 0.3176], ["F", "8f", 0.1571, 0.4339, 0.4805]], "relaxed_in": "r²SCAN", "starting_structure": "a measured one from the Crystallography Open Database"}, "values": {"net_doping_per_cm3": [1e+18, 1e+19, 1e+20, 1e+21], "seebeck_coefficient_microvolt_per_K": {"300 K": [769, 571, 372, 169], "600 K": [792, 594, 395, 191], "900 K": [558, 604, 408, 204]}, "seebeck_coefficient_with_scattering_by_density_of_states_microvolt_per_K": {"300 K": [750, 551, 353, 156], "600 K": [789, 592, 393, 192], "900 K": [-803, 448, 413, 213]}, "seebeck_coefficient_by_axis_microvolt_per_K": {"best conducting": {"300 K": [763, 564, 365, 160], "600 K": [785, 586, 388, 183], "900 K": [642, 599, 402, 198]}, "second": {"300 K": [773, 575, 376, 175], "600 K": [798, 599, 400, 197], "900 K": [509, 607, 412, 209]}, "third": {"300 K": [813, 615, 417, 218], "600 K": [null, null, null, null], "900 K": [310, null, null, null]}}, "conductivity_over_relaxation_time_1e18_per_ohm_m_s": {"300 K": [0.0032, 0.032, 0.32, 2.9], "600 K": [0.0021, 0.021, 0.2, 1.9], "900 K": [0.0017, 0.015, 0.15, 1.4]}, "conductivity_over_relaxation_time_by_axis_1e18_per_ohm_m_s": {"best conducting": {"300 K": [0.0066, 0.066, 0.65, 5.9], "600 K": [0.004, 0.04, 0.39, 3.6], "900 K": [0.0031, 0.028, 0.28, 2.5]}, "second": {"300 K": [0.0023, 0.023, 0.22, 2.1], "600 K": [0.0015, 0.015, 0.15, 1.4], "900 K": [0.0013, 0.011, 0.11, 1.0]}, "third": {"300 K": [0.00077, 0.0077, 0.077, 0.78], "600 K": [null, null, null, null], "900 K": [0.00077, null, null, null]}}, "undoped_seebeck_coefficient_microvolt_per_K": {"900 K": -728}, "undoped_seebeck_coefficient_with_scattering_by_density_of_states_microvolt_per_K": {"900 K": -726}, "undoped_seebeck_coefficient_by_axis_microvolt_per_K": {"best conducting": {"900 K": -700}, "second": {"900 K": -738}, "third": {"900 K": -751}}, "undoped_conductivity_over_relaxation_time_1e18_per_ohm_m_s": {"900 K": 0.0037}, "undoped_conductivity_over_relaxation_time_by_axis_1e18_per_ohm_m_s": {"best conducting": {"900 K": 0.0042}, "second": {"900 K": 0.0034}, "third": {"900 K": 0.0033}}, "undoped_carriers_of_each_sign_per_cm3": {"900 K": 6.6e+16}, "fermi_level_below_the_valence_band_top_eV": {"300 K": [-0.18, -0.12, -0.06, 0.0], "600 K": [-0.41, -0.29, -0.17, -0.04], "900 K": [-0.64, -0.46, -0.28, -0.1]}, "conductivity_mass_in_electron_masses": {"300 K": [8.8, 8.8, 8.9, 9.6], "600 K": [14, 14, 14, 15], "900 K": [19, 19, 19, 21]}, "seebeck_mass_in_electron_masses": {"300 K": [8.5, 8.5, 8.4, 7.3], "600 K": [5.1, 5.1, 5.0, 4.4], "900 K": [3.7, 3.7, 3.7, 3.3]}, "highest_power_factor_over_relaxation_time_1e10_W_per_m_K2_s": {"300 K": 8.5, "600 K": 6.8, "900 K": 5.7}, "doping_at_that_power_factor_per_cm3": {"300 K": 8e+20, "600 K": 9e+20, "900 K": 1e+21}, "seebeck_coefficient_at_that_power_factor_microvolt_per_K": {"300 K": 193, "600 K": 202, "900 K": 204}, "gap_of_these_bands_eV": 1.36}, "ground_state": {"method": "r²SCAN", "program": "dft", "energy_above_hull_meV_per_atom": 4, "magnetic_order": "none"}, "notes_on_the_results": {"notes": ["The undoped crystal's own electrons and holes change the coefficient by 10 μV/K or more up to 10¹⁸ per cm³ at 900 K, and the second set's often at heavier doping and lower temperature too. Those values hang on the gap, and on giving electrons and holes the same relaxation time. r²SCAN usually makes a gap too narrow. HSE06 gives these bands a gap of 2.65 eV.", "The holes are so heavy that they may hop rather than move in bands, which the calculation assumes.", "The bands have a gap of 1.36 eV, against a gap of 1.39 eV without spin–orbit coupling.", "The sums count the calculated bands' states within 1.2 eV of the band edges, with BoltzTraP2's limit on the Fermi function's argument (fd._FD_XMAX) set to 60. For the second set, our script finds the mean squared velocity at each energy in bins of 0.005 meV, on up to eight randomly shifted k-meshes.", "BoltzTraP2 interpolated the bands from 623 k-points that symmetry leaves distinct, and misses further points near the edges by about 1 meV. The crystal's lattice planes lie up to 14.8 Å apart, so each k-point near a band edge was put on a line of 16 across the zone, at right angles to those planes. As a check, the sums were repeated with lines of half as many, and with a Fourier series that is smoother from one line to the next, each time with other random shifts. That changes the given tables of Seebeck coefficients and conductivities by 5% or less, with a coefficient's size taken as at least 86 μV/K and at most 500. Any that it changes by over 5%, or doesn't give, is null, as is an axis's coefficient wherever its conductivity is. So is any mass or power factor that rests on one, or itself changes by over 10%, or whose best doping isn't settled.", "The undoped values hang on the gap, and the coefficient above all on the assumption that electrons and holes have the same relaxation time. At 900 K they hold only for a perfect crystal, since a real one's defects can outnumber so few carriers. At 300 and 600 K so few carriers cross the gap that they aren't given.", "The highest power factor is sought among the dopings of 10¹⁷ to 10²¹ per cm³ that give the coefficient the carriers' own sign, and leave the Fermi level within 0.5 eV of the gap. At 900 K it is still rising at one of those limits."]}, "run_times": {"this_property": ["r²SCAN+SOC single point with band energies, 3 runs (28 atoms, 24 k-points): from 39 s (bands at 52 k-points) to 87 s (bands at 103 k-points) on 16 vCPUs, summing to 2.8 min.", "r²SCAN+SOC single point with band energies, 4 runs (28 atoms, 24 k-points): from 99 s to 6.1 min (both of those: bands at 118 k-points) on 16 vCPUs (Intel Xeon), summing to 13 min.", "BoltzTraP2, band interpolation and Boltzmann transport, 3 runs (28 atoms, 18 bands): from 17 s (315 irreducible k-points) to 40 s (623 irreducible k-points) on 4 vCPUs (AMD EPYC), summing to 93 s.", "Together these used 4.3 vCPU-hours."]}}